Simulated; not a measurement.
{"formula": "ZnGa3ON3", "space_group": "P1", "property": "point defect", "of": {"defect": "O on N's site", "site": ["N", "1a", 0.1498, 0.326, 0.4403]}, "method": {"name": "r²SCAN supercell at one k-point, searched from several starting structures in PBEsol, relaxed in VASP, given its energies by single points in our DFT code, corrected for its size, and set against HSE06's band edges", "program": "VASP 6.6.1 for the supercells' structures, with our DFT code for their energies, our DFT code for the band edges and the permittivity, and pydefect 0.10.1 for the correction", "known_error": "This sort of defect wasn't checked systematically, but donors' levels deeper than 0.1 eV were 0.4 eV from measured ones on average, and anion vacancies' 0.6 eV; formation energies were 0.5 eV off for Schottky and Frenkel pairs, nearly all in halides, and a like calculation of neutral oxygen vacancies was 0.8 eV off. All those tests but the oxygen vacancies' had VASP's energies for the supercells, and not our DFT code's. The cells weren't relaxed again in our DFT code, which would usually change the energies only slightly."}, "notes": ["The remaining notes are on the crystal's structure and ground state.", "The gap of an oxide of Zn, Cd, In or tetravalent Sn in r²SCAN is often half the real one."], "caution": "Some of these results are doubtful; see the notes after them.", "structure": {"cell": {"a": 6.395, "b": 6.395, "c": 10.393, "alpha": 90.03, "beta": 90.05, "gamma": 119.99}, "sites": [["Zn", "1a", 0, 0, 0], ["Zn", "1a", 0.1609, 0.8238, 0.2469], ["Zn", "1a", 0.4902, 0.496, 0.4992], ["Zn", "1a", 0.6615, 0.8387, 0.7503], ["Ga", "1a", 0.1494, 0.3239, 0.7559], ["Ga", "1a", 0.1569, 0.3376, 0.2557], ["Ga", "1a", 0.1579, 0.8303, 0.7543], ["Ga", "1a", 0.4832, 0.9973, 0.0055], ["Ga", "1a", 0.4829, 0.487, 0.0044], ["Ga", "1a", 0.5011, 0.0031, 0.5057], ["Ga", "1a", 0.6481, 0.828, 0.2561], ["Ga", "1a", 0.6577, 0.3231, 0.7541], ["Ga", "1a", 0.6584, 0.3285, 0.2543], ["Ga", "1a", 0.983, 0.4841, 0.5039], ["Ga", "1a", 0.985, 0.0023, 0.5061], ["Ga", "1a", 0.9913, 0.4963, 0.0042], ["O", "1a", 0.1554, 0.8286, 0.4501], ["O", "1a", 0.4846, 0.4846, 0.7016], ["O", "1a", 0.6442, 0.8216, 0.9498], ["O", "1a", 0.9831, 1.0011, 0.1995], ["N", "1a", 0.1498, 0.326, 0.4403], ["N", "1a", 0.1599, 0.338, 0.9402], ["N", "1a", 0.16, 0.8228, 0.9407], ["N", "1a", 0.4841, 0.9993, 0.69], ["N", "1a", 0.4898, 0.4957, 0.1915], ["N", "1a", 0.4992, 0.0016, 0.1899], ["N", "1a", 0.6564, 0.3294, 0.9406], ["N", "1a", 0.6594, 0.3262, 0.4404], ["N", "1a", 0.6602, 0.8367, 0.441], ["N", "1a", 0.9837, 0.4865, 0.19], ["N", "1a", 0.9896, 0.4962, 0.6905], ["N", "1a", 0.9998, 0.9996, 0.6908]], "relaxed_in": "r²SCAN", "starting_structure": "a calculated one from the Open Quantum Materials Database"}, "values": {"host_band_gap_eV": 2.61, "stable_charges": [1, 0], "transition_levels": [{"charges": "+1/0", "above_valence_band_eV": 2.58, "below_conduction_band_eV": 0.03, "kind": "shallow donor"}], "formation_energy_with_fermi_level_at_valence_band_top_eV": {"+1": -1.78, "0": 0.8}, "formation_energy_with_fermi_level_in_mid_gap_eV": -0.48, "growth_for_these_energies": {"chemical_potentials_from_elements_at_0_K_eV": {"O": -3.31, "N": -0.88}, "in_equilibrium_with": ["the phases into which the crystal would decompose, in its place", "elemental Zn", "solid GaN from the Materials Project", "solid ZnGaON from our own calculations", "solid ZnGa₂O₄ from the Materials Project"]}}, "ground_state": {"method": "r²SCAN", "program": "our DFT code", "energy_above_hull_meV_per_atom": 32, "magnetic_order": "none"}, "notes_on_the_results": {"notes": ["Charges from +1 to −1 were calculated, in a supercell of 96 atoms whose images lie 11.1 Å apart. There, at one mean-value k-point, away from Γ, VASP relaxed eleven defect structures with PBEsol, and then, with r²SCAN, the best at each charge that the defect held. A relaxation stops, often at its first step in the second functional, once it is predicted to gain under 4 meV more in the first or 8 meV in the second, and that gain is counted. One that runs out of steps may have up to 50 meV left. The size correction (after Kumagai and Oba) uses a static permittivity of 9.6 to 10.9 by axis. Of three sites it is on the one that is lowest at a charge of +1, by 0.01 and 0.31 eV in PBEsol. Its other charges were started only there, and on another site its levels may differ. Of the twelve sites that N has, only three were calculated.", "Aligned by the mean electrostatic potential, HSE06's valence-band top lies 0.64 eV below r²SCAN's, and its conduction-band bottom 0.30 eV above r²SCAN's, whose gap is 1.67 eV with the supercell's settings. Unless it is said below, a deep level stays put while those edges move, so its depth changes by that edge's shift.", "The formation energies and levels are from single points in our DFT code with r²SCAN, at the same k-point, on the structures that VASP relaxed: the perfect cell's and the defect's at charges of +1 and −1. The elements' energies are our DFT code's too, as the chemical potentials are. The structures, the spins, the orbitals that decide which states count and the band masses are VASP's. So are r²SCAN's own gap and band edges above.", "The level (+1/0) is shallow: no deeper state of its electron was found by a search that began in PBEsol, and a hydrogen-like model with a calculated band mass of 0.19 free-electron masses binds it by roughly 0.026 eV.", "At a charge of +1, it has 3 Ga at 1.98 Å and 1 Zn at 2.09 Å, where N had 3 Ga at 1.92 Å and 1 Zn at 1.98 Å.", "By these energies the crystal can't form from N₂ and O₂ at 1000 K and 1 bar (−1.03 eV for N and −1.10 eV for O), so, of the growths that its competing phases allow, the one that needs the least of those gases is taken, whether or not it is the best. These energies put the crystal 32 meV per atom above its competing phases of other formulas, so it is taken as level with them, which narrows the chemical potentials' range or fixes them.", "At a charge of −1 the extra electrons spread widely from each of the search's usual starting structures that settled in PBEsol, whose conduction band lies too low. So three distorted starting structures were relaxed again at a k-point where that band lies 0.74 eV higher. The lowest structure that kept those electrons localised was relaxed in r²SCAN at the usual k-point, and kept them there too.", "With the Fermi level at the valence-band top, the formation energy is 5.23 eV at a charge of −1. By these runs that charge is never stable, and in a larger cell the defect may not keep it.", "With the Fermi level less than 1.78 eV above the valence-band top its energy is below zero, so it would form until it had pushed the Fermi level back.", "Only the nearest neighbours are listed, so longer bonds may be left out. HSE06 often makes so wide a gap too narrow, by a few tenths of an eV or, in the widest, by over 2 eV, so levels may lie further from one edge or both than is given, and one just inside the true gap may be missed. The edges' error also passes into the formation energies of charged states, and of those with a shallow or localised carrier."]}, "run_times": {"this_property": ["Our DFT code, r²SCAN single point (32 atoms, 32 k-points): 27 s on 4 vCPUs (Intel Xeon 6975P-C).", "Our DFT code, HSE06 single point (32 atoms, 32 k-points): 8.1 min on 16 vCPUs (AMD EPYC).", "Our DFT code, r²SCAN single point with band energies (32 atoms, 60 k-points, bands at 4 k-points): 56 s on 16 vCPUs (Intel Xeon).", "Our DFT code, r²SCAN DFPT Γ-point phonons, permittivity and Born charges with their ground state (32 atoms, 60 k-points, 120-point k-mesh for the density and further k-points of its own for the field's response): 13 min on 16 vCPUs (AMD EPYC).", "pydefect, finite-size charge corrections, 11 runs: 2 to 3 s each on 4 vCPUs (AMD EPYC), summing to 28 s.", "Our DFT code, r²SCAN single point, 3 runs (96 atoms, 1 k-point): from 29 s to 39 s (both of those: charged cell) on 4 vCPUs (Intel Xeon), summing to 1.8 min.", "Its runs, timed or not, include those on the perfect crystal, and any on an element, but not those behind its hull of competing phases."]}}